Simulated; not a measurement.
{"formula": "CaMoO4", "space_group": "I4_1/a", "property": "the cohesive energy, and the share of it that comes from correlation", "method": {"name": "AFQMC on cohesion, starting from the crystal as relaxed in r²SCAN", "program": "Our DFT code; VASP 6.6.1", "as_run": ["Our DFT code calculated the energy by auxiliary-field quantum Monte Carlo (AFQMC) for the structure that r²SCAN relaxed, in a supercell of 12 atoms at one k-point, with a basis made from PBEsol's orbitals. VASP carried it to the infinite crystal by the random-phase approximation (RPA) on Hartree–Fock orbitals."], "by_quantity": ["cohesive energy: AFQMC"], "in_general": "Auxiliary-field quantum Monte Carlo (AFQMC), without a constraint, in a supercell of up to 168 electrons, carried to the infinite crystal by Hartree–Fock and the random-phase approximation (RPA). It leaves out vibrations and spin–orbit coupling. Our DFT code does the random walk, with harder atomic datasets than a ground state's, at their own cutoff. VASP gives Hartree–Fock and the RPA. Our own scripts choose the supercells, extrapolate in the basis and the k-mesh, and add the parts.", "caveats": ["The error is judged from tests against measurements, the walk's noise and the supercell's shape."]}, "notes": ["Our DFT code calculated the energy by auxiliary-field quantum Monte Carlo (AFQMC) for the structure that r²SCAN relaxed, in a supercell of 12 atoms at one k-point, with a basis made from PBEsol's orbitals. VASP carried it to the infinite crystal by the random-phase approximation (RPA) on Hartree–Fock orbitals.", "The error is judged from tests against measurements, the walk's noise and the supercell's shape. Much of it cancels between two forms of one formula, whose corrections have differed by about 0.02 eV per atom in our runs. The walk had 247 orbitals, and was carried to a complete basis by walking with more for each electron in the same cell. The last part of that way is by a rule that we fitted on smaller crystals and free atoms. It adds 0.48 eV per atom to the crystal's energy, which the free atoms' calculated part largely cancels."], "caution": "Some of these results are doubtful; see the notes after them.", "values": {"cohesive_energy_by_AFQMC_in_eV_per_atom": 5.88, "correction_by_AFQMC_to_the_cohesive_energy_in_eV_per_atom": -0.05, "share_of_the_cohesive_energy_that_comes_from_correlation_in_%": 49}, "structure": {"origin_choice": 2, "cell": {"a": 5.226, "c": 11.383}, "sites": [["Ca", "4a", 0, 0.25, 0.125], ["Mo", "4b", 0, 0.25, 0.625], ["O", "16f", 0.1506, 0.0075, 0.7097]], "relaxed_in": "r²SCAN", "starting_structure": "a measured one from the Crystallography Open Database"}, "notes_on_the_results": {"notes": ["Cohesive energy by AFQMC: 5.88 ± 0.10 eV per atom, from free atoms that are calculated in the same way, without zero-point motion.", "r²SCAN itself gives 5.93 eV per atom, so the correction by AFQMC is −0.05 ± 0.10.", "That correction is no more than its error, so it doesn't settle whether the two methods disagree.", "On the same structure, Hartree–Fock gives 3.00 eV per atom, and with the RPA's correlation on its orbitals it gives 5.14. The walk adds 0.74 to that, since the RPA overstates the free atoms' correlation more than the crystal's. So correlation gives 49 ± 1% of the cohesive energy."], "on_the_method": {"uncertainty_of_the_calculation": {"cohesive energy": "0.1 eV per atom"}}}, "run_times": {"this_calculation": ["Our DFT code, PBEsol ground state (12 atoms, 3×3×3 k-mesh): 3 s on 4 vCPUs (Intel Xeon).", "Our DFT code, free-projection AFQMC energy with its PBEsol orbitals (12 atoms, 1 k-point, 76 correlated electrons, 247 orbitals, statistical error of 2.0 meV per atom): 12 min on 32 vCPUs (Intel Xeon).", "Our DFT code, free-projection AFQMC energy with its PBEsol orbitals (12 atoms, 1 k-point, 76 correlated electrons, 456 orbitals, statistical error of 1.9 meV per atom): 80 min on 60 vCPUs (Intel Xeon)."]}}